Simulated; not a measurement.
{"formula": "CaGa2S4", "space_group": "Cccm", "property": "band gap", "method": {"name": "HSE06, without phonons or spin–orbit coupling, but for the values that name the coupling", "program": "dft", "known_error": "In our tests on 150 semiconductors to which it gave 1 to 4 eV, HSE06 missed the measured gap by 0.3 eV on average, and was up to about 1 eV too narrow in ionic ones."}, "notes": ["HSE06's band edges were sought on its k-mesh, at points where the ground state's bands lie at or near their edges, and where its own levels pointed to a narrower gap. So a place that symmetry doesn't fix is usually taken from those bands, and is only rough.", "Coordinates of k are in the reciprocal axes of the conventional cell.", "The remaining notes are on the crystal's structure and ground state.", "A real form can lie above another if it is made at high pressure or temperature. DFT can also misrank two forms, as r²SCAN puts rutile above anatase, and hcp Co above bcc."], "caution": "The crystal's structure or ground state is in some doubt; see the notes after the results.", "values": {"band_gap_eV": 3.78, "gap_type": "indirect", "valence_top_at": "zone-boundary point k = (0, 0, 0.5)", "conduction_bottom_at": "near k = (0.54, 0, 0)", "least_direct_gap_eV": 3.92, "least_direct_gap_at": "zone-boundary point k = (0, 1, 0)", "band_gap_with_spin_orbit_eV": 3.78}, "measured": ["Measured on CaGa2S4 (orthorhombic, Fddd): band gap 4.2 eV."], "structure": {"cell": {"a": 6.011, "b": 10.149, "c": 10.18}, "sites": [["Ca", "4a", 0, 0, 0.25], ["Ga", "8l", 0.0016, 0.2663, 0], ["S", "8k", 0.25, 0.25, 0.1697], ["S", "8l", 0.227, 0.9186, 0]], "relaxed_in": "r²SCAN", "starting_structure": "a calculated one from the Materials Project"}, "ground_state": {"method": "r²SCAN", "program": "dft", "energy_above_hull_meV_per_atom": 18, "band_gap_eV": 3.06, "magnetic_order": "none"}, "notes_on_the_results": {"notes": ["Spin–orbit coupling doesn't change the gap in r²SCAN on this structure, and so is taken not to change HSE06's.", "The remaining notes are on the crystal's structure and ground state.", "The crystal lies 18 meV per atom above another structure of this formula, one from the Materials Project in space group Fddd."]}, "run_times": {"this_property": ["HSE06 single point with band energies (14 atoms, 18 k-points, bands at 6 k-points): 50 s on 16 vCPUs (AMD EPYC).", "r²SCAN+SOC single point with band energies (14 atoms, 32 k-points, with a search for the band edges): 3.2 min on 16 vCPUs (AMD EPYC).", "Together these used 64 vCPU-minutes.", "Of these, the runs added for a study of the band edges with spin–orbit coupling used 51 vCPU-minutes."]}}